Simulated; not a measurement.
{"formula": "Cs3B6H12S4Br", "space_group": "P6_3mc", "property": "a calculation that gave no result", "of": {"calculation": "a switching path"}, "method": {"name": "a switching path, for the crystal as relaxed in r²SCAN", "program": "The DFT code for the ground state"}, "notes": ["The remaining notes are on the crystal's structure and ground state.", "The gap in r²SCAN is typically 20 to 30% too narrow, by our tests."], "structure": {"cell": {"a": 10.479, "c": 8.735}, "sites": [["Cs", "6c", 0.159, 0.841, 0], ["B", "6c", 0.2349, 0.7651, 0.3727], ["B", "6c", 0.432, 0.568, 0.662], ["H", "6c", 0.4297, 0.5703, 0.8003], ["H", "6c", 0.4939, 0.5061, 0.6113], ["H", "12d", 0.1089, 0.4107, 0.329], ["S", "2b", "1/3", "2/3", 0.2904], ["S", "6c", 0.2311, 0.7689, 0.5925], ["Br", "2a", 0, 0, 0.2528]], "relaxed_in": "r²SCAN", "starting_structure": "a calculated one from the Materials Project"}, "ground_state": {"method": "r²SCAN", "program": "dft", "energy_above_hull_meV_per_atom": 0, "magnetic_order": "none"}, "notes_on_the_results": {"notes": ["The polarisation would be the change from a reference, a non-polar structure halfway to the reversed crystal, and each one that DFT was given couldn't be relaxed, or changed too far as it relaxed. The search found only far references, which take a large shear, or a shift of over 1.2 Å for some atom or 0.56 Å as a root mean square. A real crystal may well not switch by so long a route."]}, "run_times": {"this_calculation": ["r²SCAN relaxation, 2 runs (52 atoms): 25 s (45 k-points, 4 steps) and 48 s (3×3×3 k-mesh, 18 steps) on 16 vCPUs (AMD EPYC).", "r²SCAN single point, 2 runs (52 atoms): 18 s (54 k-points) and 38 s (128 k-points) on 16 vCPUs (AMD EPYC).", "Together these used 34 vCPU-minutes."]}}